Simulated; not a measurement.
{"material": "amorphous Si₇₈N₁₆C₆ at 2.216 g/cm³", "family": "covalent amorphous films", "design": {"base": "Si", "second": "C", "second_percent": 6, "third": "N", "third_percent": 16, "fourth": null, "fourth_percent": 0, "packing": 89}, "nominal_atomic_percent": {"C": 6.0, "N": 16.0, "Si": 78.0}, "method": "One cell of this glass, which learned potentials quenched from the melt and DFT then relaxed. One cell's values scatter about the glass's. Springs hindered gas molecules from forming while it was hot, and where there is Si they also hinder any O from bonding to C or H. The density is an input. So fast a quench leaves far more dangling bonds than a real film has, and the composition may really crystallise or unmix. VASP then calculated the cells in r²SCAN+rVV10 at one k-point, without spin. A cell counts as relaxed if no force is over 0.15 eV/Å. A learned potential proposes how the ions follow a strain or a field, and directions in which it slides are pinned. That can leave one cell's modulus a fifth too high. The moduli are Voigt's averages, an upper bound. Neighbours are counted within 0.4 Å of the sum of their covalent radii but not across four-membered rings, and their means are over the atoms other than hydrogen. The mean bond length averages each kind of bond's median, and leaves out bonds to hydrogen. The formation energy is from the elements' crystals and molecules, whose runs had their own cutoff and k-meshes, with no correction. The electrons' responses are plain r²SCAN's. The spectrum is of independent electrons on a finer mesh, with the empty bands raised by HSE06's shift. The index is at 633 nm, from ε∞ in a finite field, with that spectrum's dispersion. A defect's absorption can pull a cell's index below √ε∞.", "check_against_measurements": {"summary": "Against measurements on deposited films, at their measured densities, this method's mean error, and its root-mean-square error in a change, were: Young's modulus 15% high and 31% (9 cases, and 4 with no value); index 31% high and 76% (10 cases, and 7 with no value); dielectric constant κ 4% low and 23% (13 cases, and 1 with no value). Over amorphous materials of all sorts, they were 1% high and 2% for 50 bond lengths, and 1% high and 13% for 53 coordination numbers. The index did no better than predicting no change. No formation energy or thermal conductivity was compared.", "properties": {"Young's modulus": {"bar": "missed, with an error in a change of 31%, against a bar of 22% and 143% for predicting no change", "least_change_taken_as_resolved": "37%"}, "dielectric constant κ": {"bar": "missed, with an error in a change of 23%, against a bar of 15% and 40% for predicting no change", "least_change_taken_as_resolved": "27%"}, "mean bond length": {"bar": "missed, with an error in a change of 2.7% among films, against a bar of 2% and 22% for predicting no change", "least_change_taken_as_resolved": "4%"}, "mean coordination number": {"bar": "missed, with an error in a change of 13% (15% among films), against a bar of 10% and 69% for predicting no change", "least_change_taken_as_resolved": "17%"}}, "failed": {"refractive index": "an error in a change of 76%, against a bar of 3.5% and 18% for predicting no change"}}, "atoms_in_the_cell": {"C": 6, "N": 16, "Si": 78}, "density_g_per_cm3": 2.216, "youngs_modulus_gpa": 102.297, "mean_coordination": 3.74, "mean_bond_length_angstrom": 2.197, "formation_energy_ev_per_atom": 0.058, "pressure_gpa": -6.271, "bulk_modulus_gpa": 51.334, "shear_modulus_gpa": 43.796, "hse06_gap_between_levels_at_gamma_ev": 0.38, "failures": ["It gave no response to a field. Its gap in r²SCAN is under 0.25 eV, which is too narrow for a finite field."], "structure_from_the_learned_potential": {"cubic_cell_side_angstrom": 12.306, "positions_angstrom": {"C": [[1.597, 4.223, 0.608], [5.009, 3.424, 0.227], [5.56, 9.328, 3.577], [3.698, 0.616, 11.528], [6.799, 1.238, 11.985], [5.124, 12.02, 1.732]], "N": [[4.213, 11.445, 4.432], [6.895, 6.437, 7.568], [3.447, 4.835, 2.313], [7.885, 4.587, 3.603], [1.523, 9.191, 9.906], [5.472, 2.517, 9.65], [7.91, 11.107, 0.86], [9.608, 2.161, 12.129], [10.143, 10.119, 0.365], [9.141, 11.968, 10.733], [2.042, 11.6, 1.581], [2.976, 1.884, 1.955], [8.046, 9.294, 10.963], [8.42, 2.105, 9.535], [5.763, 10.739, 11.474], [0.803, 10.592, 4.009]], "Si": [[8.682, 8.353, 9.649], [3.377, 7.399, 12.144], [10.712, 0.219, 2.519], [9.59, 6.212, 10.036], [6.58, 7.963, 2.677], [5.982, 8.947, 5.424], [1.997, 0.881, 10.568], [7.506, 11.955, 4.608], [0.393, 3.162, 4.026], [6.388, 11.836, 0.46], [10.658, 9.451, 8.836], [7.819, 4.855, 10.94], [2.061, 1.55, 3.502], [0.656, 7.115, 3.065], [11.522, 0.938, 8.476], [10.938, 7.448, 1.835], [10.468, 5.047, 1.506], [9.057, 8.472, 5.489], [3.47, 0.331, 1.199], [5.233, 2.65, 4.607], [4.285, 6.288, 10.124], [3.329, 3.448, 1.246], [9.015, 8.599, 3.035], [0.588, 4.586, 8.057], [9.498, 4.09, 6.94], [5.026, 3.962, 6.587], [1.879, 9.936, 8.335], [6.421, 7.651, 8.854], [2.7, 4.604, 9.331], [9.035, 1.295, 3.952], [0.022, 0.052, 11.566], [12.128, 2.943, 9.633], [1.11, 4.352, 11.097], [7.294, 2.891, 3.345], [1.496, 9.132, 4.344], [11.637, 6.156, 4.819], [1.213, 8.387, 6.584], [2.566, 9.502, 11.298], [8.845, 3.688, 0.326], [4.094, 10.984, 8.421], [6.326, 9.097, 11.124], [3.317, 5.555, 5.739], [1.056, 4.742, 5.688], [11.084, 1.602, 0.64], [4.169, 2.803, 8.461], [8.795, 10.607, 11.75], [9.882, 2.615, 8.703], [5.584, 11.29, 3.305], [6.703, 2.691, 0.997], [5.623, 5.21, 11.791], [7.163, 6.993, 5.908], [0.926, 11.871, 2.967], [3.88, 9.727, 4.395], [11.562, 9.143, 0.296], [1.424, 0.028, 8.381], [10.699, 11.644, 9.938], [0.032, 3.573, 1.572], [2.219, 5.838, 1.505], [11.911, 6.148, 10.379], [7.109, 4.676, 7.452], [8.504, 1.245, 11.081], [4.376, 4.797, 3.801], [3.406, 0.758, 7.376], [9.329, 10.692, 1.858], [5.928, 9.687, 7.665], [7.778, 10.369, 6.274], [10.419, 2.92, 4.961], [10.768, 5.89, 7.932], [4.221, 11.197, 10.805], [7.072, 3.262, 9.408], [11.16, 7.862, 6.618], [3.747, 0.746, 4.995], [6.627, 5.802, 3.914], [1.141, 10.652, 0.417], [12.237, 8.521, 10.308], [9.687, 4.735, 3.686], [5.159, 1.934, 11.283], [5.646, 7.441, 0.5]]}}, "structure_relaxed_by_dft": {"cubic_cell_side_angstrom": 12.306, "positions_angstrom": {"C": [[1.58, 4.206, 0.627], [4.998, 3.415, 0.231], [5.631, 9.387, 3.58], [3.676, 0.579, 11.517], [6.801, 1.236, 11.976], [5.133, 12.019, 1.713]], "N": [[4.255, 11.475, 4.449], [6.878, 6.469, 7.581], [3.43, 4.847, 2.328], [7.847, 4.595, 3.611], [1.575, 9.116, 9.889], [5.468, 2.515, 9.638], [7.936, 11.105, 0.84], [9.604, 2.153, 12.121], [10.18, 10.144, 0.351], [9.152, 11.978, 10.709], [2.033, 11.589, 1.594], [2.972, 1.87, 1.98], [8.091, 9.298, 10.928], [8.408, 2.087, 9.501], [5.798, 10.707, 11.483], [0.807, 10.566, 4.008]], "Si": [[8.702, 8.367, 9.588], [3.378, 7.369, 12.16], [10.719, 0.207, 2.536], [9.558, 6.223, 10.051], [6.605, 7.979, 2.677], [6.052, 9.001, 5.427], [1.969, 0.687, 10.6], [7.498, 12.062, 4.665], [0.389, 3.12, 4.037], [6.41, 11.824, 0.442], [10.698, 9.48, 8.808], [7.803, 4.83, 10.926], [2.064, 1.532, 3.525], [0.638, 7.117, 3.059], [11.603, 0.959, 8.437], [10.925, 7.441, 1.803], [10.442, 5.034, 1.501], [9.063, 8.49, 5.489], [3.465, 0.316, 1.203], [5.176, 2.728, 4.655], [4.278, 6.269, 10.115], [3.325, 3.44, 1.267], [9.017, 8.613, 3.026], [0.583, 4.51, 8.058], [9.442, 4.1, 6.928], [4.91, 4.042, 6.619], [1.976, 9.839, 8.32], [6.42, 7.709, 8.869], [2.667, 4.589, 9.376], [9.044, 1.338, 3.936], [12.275, 0.016, 11.601], [12.058, 2.927, 9.633], [1.07, 4.318, 11.115], [7.252, 2.905, 3.342], [1.525, 9.112, 4.327], [11.557, 6.176, 4.789], [1.353, 8.252, 6.546], [2.599, 9.45, 11.302], [8.832, 3.679, 0.325], [4.13, 10.998, 8.412], [6.375, 9.064, 11.111], [3.169, 5.676, 5.756], [0.961, 4.747, 5.676], [11.056, 1.593, 0.666], [4.128, 2.814, 8.493], [8.824, 10.614, 11.725], [9.858, 2.561, 8.648], [5.614, 11.326, 3.298], [6.685, 2.677, 1.0], [5.616, 5.211, 11.788], [7.175, 7.023, 5.926], [0.917, 11.871, 2.991], [3.924, 9.744, 4.371], [11.573, 9.136, 0.248], [1.445, 12.2, 8.333], [10.718, 11.695, 9.905], [0.012, 3.557, 1.598], [2.194, 5.837, 1.509], [11.875, 6.135, 10.408], [7.029, 4.709, 7.454], [8.492, 1.243, 11.067], [4.33, 4.888, 3.823], [3.412, 0.754, 7.399], [9.348, 10.696, 1.835], [5.975, 9.74, 7.65], [7.853, 10.46, 6.342], [10.406, 2.945, 4.97], [10.766, 5.875, 7.947], [4.254, 11.131, 10.805], [7.072, 3.26, 9.38], [11.193, 7.832, 6.626], [3.741, 0.762, 5.018], [6.611, 5.843, 3.956], [1.182, 10.644, 0.398], [12.259, 8.504, 10.27], [9.662, 4.752, 3.688], [5.158, 1.925, 11.276], [5.661, 7.438, 0.512]]}}, "run_times": ["melt and quenches on learned NEPs in LAMMPS, and an anneal on PET-MAD-S 1.6, 6 runs (100 atoms): 2,193 to 2,656 s each on 4 vCPUs (Intel Xeon).", "r²SCAN+rVV10 relaxation in VASP, 6 runs (100 atoms): 493 to 890 s each on 16 vCPUs (AMD EPYC, Intel Xeon).", "r²SCAN response to a field in VASP, with no result, 3 runs: 57 to 80 s each on 16 vCPUs (AMD EPYC, Intel Xeon).", "r²SCAN+rVV10 elastic constants in VASP, 6 runs (100 atoms): 1,100 to 1,846 s each on 16 vCPUs (AMD EPYC, Intel Xeon).", "HSE06 levels in VASP, 4 runs (100 atoms): 99 to 1,147 s each on 16 vCPUs (AMD EPYC, Intel Xeon).", "r²SCAN optical spectrum in VASP, 4 runs (100 atoms): 445 to 1,044 s each on 16 vCPUs (AMD EPYC, Intel Xeon).", "r²SCAN response to a field in VASP (100 atoms): 2,138 s on 16 vCPUs (AMD EPYC).", "r²SCAN+rVV10 force constants in VASP (100 atoms): 782 s on 16 vCPUs (AMD EPYC)."]}